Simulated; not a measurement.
{"formula": "Zn3V9O16", "space_group": "C2", "property": "band gap and magnetic moments under pressure", "method": {"name": "r²SCAN+U (U = 1 eV on V), from cells of slightly less and more volume with the shape and atoms relaxed, at 0 K", "program": "dft", "known_error": "In our tests of r²SCAN on nine mostly stiff crystals without moments, the gap's dE/d ln V was on average 1.0 eV from the measured one and its dE/dP 7 meV per GPa, though a soft crystal's error per GPa can be many times that, and those tests say nothing of a magnet's slopes."}, "notes": ["The remaining notes are on the crystal's structure and ground state.", "In our tests on oxides, the gap in r²SCAN with a U missed measured ones by 0.5 eV on average, and was about as often too wide as too narrow.", "r²SCAN+U can choose the wrong magnetic order, or give one to a crystal that really has none.", "With a U, an order of the d orbitals can distort a crystal far more than it really does."], "caution": "Some of these results are doubtful; see the notes after them.", "structure": {"cell": {"a": 8.479, "b": 8.405, "c": 8.384, "beta": 90.53}, "sites": [["Zn", "2a", 0, 0, 0], ["Zn", "4c", 0.2451, 0.752, 0.7521], ["V", "2b", 0, 0.5093, 0.5], ["V", "4c", 0.1174, 0.1272, 0.62], ["V", "4c", 0.123, 0.3736, 0.8737], ["V", "4c", 0.1266, 0.6245, 0.1244], ["V", "4c", 0.1274, 0.8769, 0.3746], ["O", "4c", 0.1094, 0.613, 0.8805], ["O", "4c", 0.1142, 0.8808, 0.6099], ["O", "4c", 0.1209, 0.1128, 0.3777], ["O", "4c", 0.1206, 0.3862, 0.1115], ["O", "4c", 0.1267, 0.3749, 0.6329], ["O", "4c", 0.1326, 0.8621, 0.1366], ["O", "4c", 0.1368, 0.1357, 0.867], ["O", "4c", 0.1371, 0.6346, 0.3704]], "relaxed_in": "r²SCAN+U (U = 1 eV on V)", "starting_structure": "a guess, made by putting other elements into another crystal's structure, and relaxing or resizing it with learned potentials"}, "values": {"gap_slope_with_pressure_meV_per_GPa": -0.6, "gap_slope_with_log_volume_eV": 0.12, "least_direct_gap_slope_with_log_volume_eV": 0.3, "log_moment_slope_with_log_volume": 0.26, "hydrostatic_bulk_modulus_GPa": 190}, "ground_state": {"method": "r²SCAN+U", "program": "dft", "energy_above_hull_meV_per_atom": 6, "band_gap_eV": 0.74, "magnetic_order": "antiferromagnetic"}, "notes_on_the_results": {"notes": ["With 2% less and more volume (steps of 0.02 in ln V), and the shape and atoms relaxed, in the same magnetic order, the pressure changes by +3.97 and −3.64 GPa, which is a bulk modulus of 190 GPa. Each 1% of volume changes a by 0.33%, b by 0.33% and c by 0.34%, and the angles too.", "The r²SCAN+U gap changes by −2 meV when squeezed and by +2 meV when stretched, so dE/d ln V is 0.12 eV and dE/dP is −0.6 meV per GPa.", "The least direct gap changes by −6 meV when squeezed and by +5 meV when stretched, so its dE/d ln V is 0.30 eV and its dE/dP is −1.6 meV per GPa.", "The integral of the spin density's size, which is 0.67 μB per atom, changes by −0.52% when squeezed and by +0.51% when stretched, so d ln m/d ln V is 0.26.", "A slope of under 1 eV in the volume is within the method's error, so even its sign is unsure.", "The remaining notes are on the crystal's structure and ground state.", "The crystal's relaxation began in space group P-4m2 with 28 atoms in the primitive cell, and didn't keep that symmetry."]}, "run_times": {"this_property": ["r²SCAN+U relaxation in a fixed cell, 7 runs (56 atoms, 96 k-points, spin-polarised): from 2.9 min (2 steps) to 14 min (6 steps) on 16 vCPUs (AMD EPYC), summing to 61 min.", "r²SCAN+U single point with band energies, 3 runs (56 atoms, 96 k-points, spin-polarised): from 2.3 min (bands at 27 k-points) to 2.6 min (bands at 26 k-points) on 16 vCPUs (AMD EPYC), summing to 7.5 min.", "Together these used 18 vCPU-hours."]}}